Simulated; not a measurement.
{"formula": "BaPdF4", "space_group": "I4/mcm", "property": "band gap under pressure", "method": {"name": "r²SCAN, from cells of slightly less and more volume with the shape and atoms relaxed, at 0 K", "program": "dft", "known_error": "In our tests of r²SCAN on nine mostly stiff crystals without moments, the gap's dE/d ln V was on average 1.0 eV from the measured one and its dE/dP 7 meV per GPa, though a soft crystal's error per GPa can be many times that."}, "notes": ["The remaining notes are on the crystal's structure and ground state.", "In our tests on compounds of Rh, Ir, Pd, Pt or Au with oxygen or a halogen, the gap in r²SCAN was typically 30 to 50% narrower than HSE06's, which may itself be too wide."], "caution": "Some of these results are doubtful; see the notes after them.", "values": {"gap_slope_with_pressure_meV_per_GPa": 7.4, "gap_slope_with_log_volume_eV": -0.46, "least_direct_gap_slope_with_log_volume_eV": -0.46, "hydrostatic_bulk_modulus_GPa": 61.6}, "structure": {"cell": {"a": 6.181, "c": 10.881}, "sites": [["Ba", "4a", 0, 0, 0.25], ["Pd", "4d", 0, 0.5, 0], ["F", "16l", 0.1611, 0.6611, 0.128]], "relaxed_in": "r²SCAN", "starting_structure": "a calculated one from the Materials Project"}, "ground_state": {"method": "r²SCAN", "program": "dft", "energy_above_hull_meV_per_atom": 0, "band_gap_eV": 1.89, "magnetic_order": "none"}, "notes_on_the_results": {"notes": ["With 2% less and more volume (steps of 0.02 in ln V), and the shape and atoms relaxed, the pressure changes by +1.30 and −1.17 GPa, which is a bulk modulus of 61.6 GPa. Each 1% of volume changes a by 0.36% and c by 0.27%.", "The r²SCAN gap changes by +10 meV when squeezed and by −9 meV when stretched, so dE/d ln V is −0.46 eV and dE/dP is 7.4 meV per GPa.", "The gap stays direct, so the least direct gap has nearly the same slope.", "A slope of under 1 eV in the volume is within the method's error, so even its sign is unsure."]}, "run_times": {"this_property": ["r²SCAN relaxation in a fixed cell, 5 runs (12 atoms, 200 k-points): from 6 s (1 step) to 9 s (3 steps) on 16 vCPUs (AMD EPYC), summing to 38 s.", "r²SCAN single point with band energies, 3 runs (12 atoms, 75 k-points): from 8 s (bands at 37 k-points) to 10 s (bands at 38 k-points) on 4 vCPUs (AMD EPYC), summing to 27 s.", "Together these used 12 vCPU-minutes."]}}